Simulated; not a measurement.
{"formula": "BaRhPuO6", "space_group": "P-31c", "property": "altermagnetism and spin splitting", "method": {"name": "r²SCAN+U (U = 1 eV on Pu)", "program": "dft", "known_error": "Its classing of a given order agreed with a second analysis for all 137 antiferromagnets in our tests, so it is as sure as the calculated order and structure."}, "notes": ["These values belong to the calculated collinear order, which may well not be the real one, and another order would have others.", "The values leave out spin–orbit coupling.", "The remaining notes are on the crystal's structure and ground state.", "The moments on plutonium are the spins alone, without the orbital moment, which opposes the spin and is usually as large or larger. The real moments on plutonium, and their order, may be quite different, or they may vanish.", "With spin–orbit coupling a gap in r²SCAN+U is usually too narrow, so it needn't be nearer the real one than the gap without.", "r²SCAN+U can choose the wrong magnetic order, or give one to a crystal that really has none."], "caution": "The crystal's structure or ground state is in some doubt; see the notes after the results.", "values": {"is_altermagnet": false, "largest_spin_moment_within_a_sphere_μB": 1.56}, "structure": {"cell": {"a": 5.249, "c": 11.997}, "sites": [["Ba", "2b", 0, 0, 0], ["Rh", "2c", "1/3", "2/3", 0.25], ["Pu", "2d", "2/3", "1/3", 0.25], ["O", "12i", 0.0018, 0.3633, 0.1554]], "relaxed_in": "r²SCAN+U (U = 1 eV on Pu)", "starting_structure": "a calculated one from the Alexandria database"}, "ground_state": {"method": "r²SCAN+U", "program": "dft", "energy_above_hull_meV_per_atom": 127, "magnetic_order": "antiferromagnetic", "kind_of_order_is_decided_in_this_method": false}, "notes_on_the_results": {"notes": ["In the calculated order, spins are parallel out to 5.25 Å, and opposed in all of the Pu–Pu pairs at 6.72 Å and in all at 8.53 Å. The real crystal's pattern can be another.", "It isn't an altermagnet, since an inversion takes one spin's atoms to the other's, which makes the two spins' bands the same at every k-point. None of the orders that were searched is one.", "The remaining notes are on the crystal's structure and ground state.", "The magnetic order is undecided, since the lowest states are too close to rank with confidence."]}}